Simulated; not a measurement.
{"formula": "RbPSe6", "space_group": "Pca2_1", "property": "the gap and the moments in a hybrid functional", "method": {"name": "a hybrid functional, starting from the crystal as relaxed in r²SCAN+rVV10", "program": "dft", "settings": {"hybrid": "PBE0"}, "run_in": "PBE0", "as_run": ["The DFT code calculated the crystal as relaxed in r²SCAN+rVV10, with no atom moved, in PBE0, which has 25% exact exchange at every range, with the rest of exchange and correlation from PBE."], "in_general": "Bands and any moments are made self-consistent in the hybrid from the ground state's magnetic order, with atoms held and without spin–orbit coupling. The less a crystal screens, the more exact exchange it needs. In our tests against 125 nonmagnetic solids' measured gaps, HSE06 was mostly nearer where PBE0 gave under 5 eV, which averaged 0.5 too wide. PBE0 was nearer above. Beyond 6.5 eV both fell short. The DFT code gives the levels and the moments, and our own scripts find the band edges among them."}, "notes": ["The DFT code calculated the crystal as relaxed in r²SCAN+rVV10, with no atom moved, in PBE0, which has 25% exact exchange at every range, with the rest of exchange and correlation from PBE."], "structure": {"cell": {"a": 11.792, "b": 6.852, "c": 11.414}, "sites": [["Rb", "4a", 0.1317, 0.185, 0], ["P", "4a", 0.1659, 0.7714, 0.3091], ["Se", "4a", 0.0833, 0.6735, 0.1348], ["Se", "4a", 0.1051, 0.2559, 0.6889], ["Se", "4a", 0.1246, 0.0749, 0.3384], ["Se", "4a", 0.1297, 0.9327, 0.6098], ["Se", "4a", 0.1354, 0.5629, 0.4477], ["Se", "4a", 0.1456, 0.7352, 0.7798]], "relaxed_in": "r²SCAN+rVV10", "starting_structure": "a measured one from the Crystallography Open Database"}, "values": {"band_gap_by_PBE0_in_eV": 3.35}, "notes_on_the_results": {"notes": ["Band gap (PBE0): 3.35 eV, direct, at the zone-boundary point k = (0.5, 0, 0). The valence bands are as high at Γ, to within 0.01 eV. r²SCAN+rVV10's own gap is 2.11 eV, from a point near k = (0.5, 0.09, 0.27) to the zone-boundary point k = (0.5, 0, 0), and its least direct gap is 2.13 eV. Here k is in the reciprocal axes of the conventional cell."]}, "run_times": {"this_calculation": ["PBE0 single point with band energies (32 atoms, 8 k-points, bands at 7 k-points): 85 s on 32 vCPUs (AMD EPYC)."]}}